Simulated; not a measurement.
{"formula": "CsK(BF4)2", "space_group": "R-3m", "property": "band gap", "method": {"name": "HSE06, without phonons or spin–orbit coupling, but for the values that name the coupling", "program": "dft"}, "structure": {"cell": {"a": 5.577, "c": 20.766}, "sites": [["Cs", "3a", 0, 0, 0], ["K", "3b", 0, 0, 0.5], ["B", "6c", 0, 0, 0.2335], ["F", "6c", 0, 0, 0.1661], ["F", "18h", 0.1367, 0.8633, 0.2565]], "relaxed_in": "r²SCAN", "starting_structure": "a calculated one, made by putting other elements into a structure from the Materials Project or the Crystallography Open Database and relaxing it with the learned potential PET-OMat"}, "values": {"band_gap_eV": 10.38, "gap_type": "direct", "valence_top_at": "Γ", "conduction_bottom_at": "Γ", "least_direct_gap_eV": 10.38, "band_gap_with_spin_orbit_eV": 10.38}, "ground_state": {"method": "r²SCAN", "program": "dft", "energy_above_hull_meV_per_atom": 1, "band_gap_eV": 9.02, "magnetic_order": "none"}, "notes_on_the_results": {"notes": ["Spin–orbit coupling doesn't change the gap in r²SCAN on this structure, and so is taken not to change HSE06's."], "on_the_method": {"known_error": "In our tests on 19 halides to which it gave over 6 eV, HSE06 was 2 eV narrower than the measured gap on average."}}, "run_times": {"this_property": ["HSE06 single point with band energies (12 atoms, 36 k-points, bands at 2 k-points): 10 s on 16 vCPUs (AMD EPYC).", "r²SCAN+SOC single point with band energies (12 atoms, 4×4×4 k-mesh, with a search for the band edges over many further k-points): 5 s on 16 vCPUs (Intel Xeon).", "Together these used 4.0 vCPU-minutes.", "Of these, the runs added for a study of the band edges with spin–orbit coupling (methods run: r²SCAN+SOC) used 80 vCPU-seconds.", "A calculation may also rest on runs that weren't added for it."]}}